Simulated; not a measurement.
{"formula": "Cu2NiTaO6", "space_group": "P1", "property": "refractive index and optical absorption", "method": {"name": "r²SCAN+U by independent particles, moved to HSE06's gap, without excitons, local fields, phonons or spin–orbit coupling", "program": "dft", "known_error": "We have no test on magnets, and in our tests on 54 other crystals with direct gaps over 1.2 eV, it missed the refractive index measured below the gap by 3% on average."}, "notes": ["HSE06 can hold up moments and open a false gap in a compound that is really a metal, as many with one d electron or a mixed valence are.", "The onsets share the error of HSE06's gap. In our tests on 44 magnetic insulators of 3d metals, HSE06 missed the measured gap, mostly an edge of absorption, by 0.7 eV on average, and was usually too wide.", "The remaining notes are on the crystal's structure and ground state.", "r²SCAN binds monovalent Cu in oxides too weakly against divalent Cu and the metal, by about 0.1 eV for each Cu atom in our test against measurement. So it makes Cu₂O unstable against CuO and Cu, though the real one is stable.", "r²SCAN+U can choose the wrong magnetic order, or give one to a crystal that really has none."], "caution": "Some of these results are doubtful; see the notes after them.", "values": {"refractive_index_at_long_wavelengths": 2.87, "electronic_permittivity": 8.28, "refractive_index_at_589_nm": 2.86, "refractive_index_at_589_nm_by_polarisation": {"nearly perpendicular to the ac plane": 2.24, "at 24° from c": 3.17, "at 23° from a": 3.18}, "birefringence_at_long_wavelengths": 0.553, "birefringence_at_589_nm": 0.935, "abbe_number": null, "onset_of_direct_absorption_at_1_per_μm_eV": 1.77, "onset_above_band_gap_eV": 0.07, "onset_of_direct_absorption_at_10_per_μm_eV": 1.83, "direct_absorption_at_589_nm_per_μm": 38, "efficiency_of_an_ideal_solar_cell_0.5_μm_thick_by_direct_absorption_percent": 26.4}, "structure": {"cell": {"a": 4.99, "b": 5.139, "c": 5.41, "alpha": 63.45, "beta": 89.83, "gamma": 60.31}, "sites": [["Cu", "1a", 0, 0, 0], ["Cu", "1a", 0.4953, 0.0183, 0.4744], ["Ni", "1a", 0.7913, 0.4167, 0.3872], ["Ta", "1a", 0.2837, 0.4322, 0.8741], ["O", "1a", 0.1087, 0.4925, 0.1939], ["O", "1a", 0.2205, 0.8853, 0.7019], ["O", "1a", 0.3894, 0.9228, 0.1804], ["O", "1a", 0.5935, 0.2056, 0.7021], ["O", "1a", 0.703, 0.2073, 0.1885], ["O", "1a", 0.9028, 0.5461, 0.667]], "relaxed_in": "r²SCAN+U (U = 2.4 eV on Ni)", "starting_structure": "a calculated one from the Alexandria database"}, "ground_state": {"method": "r²SCAN+U", "program": "dft", "energy_above_hull_meV_per_atom": 85, "magnetic_order": "antiferromagnetic"}, "notes_on_the_results": {"notes": ["Every transition is moved up by 1.37 eV, which makes the least direct gap 1.77 eV, as in HSE06. The band gap in HSE06 is 1.71 eV, and without phonons nothing is absorbed between the two.", "The transition across r²SCAN+U's least direct gap is weak: its Kane energy 2|p|²/m is 0.07 eV, as a mean over polarisations. No transition at that point up to 3.0 eV higher has a mean Kane energy of 1 eV. But absorption is strong just above that gap, so the transition across the least direct gap doesn't describe the edge.", "The polarisations' onsets lie close together: their spread, from where one reaches 1 per μm to where all do, is 0.04 eV.", "Up to 9 eV, the mean ε₂, smoothed by 0.1 eV, has peaks of 14 at 2.0 eV, 7.2 at 2.5 eV, 6.5 at 3.4 eV and 3.7 at 6.4 eV.", "Light of 589 nm lies above the direct gap, so the index there is the real part of a complex one, which we haven't tested and which can change fast with the wavelength. The mean index doesn't rise from 656 nm to 486, where it is 4.43 and 2.47, so it has no Abbe number.", "The mean indices, the absorption, its onsets and the efficiency are from n and k averaged over the three principal polarisations, whose permittivities are the eigenvalues of the complex tensor. The electronic permittivity is the mean of those eigenvalues in the static limit, and so needn't be the mean index squared. At 589 nm the three polarisations have indices of 2.24, 3.17 and 3.18, and coefficients 4πk/λ of 106, 5.2 and 3.8 per μm. Where the polarisations differ much, a real film or powder can be far from their mean, depending on its grains' size and orientation. Strong transitions at lower photon energies push at least one polarisation's ε₁ near or below zero there. Local fields and those transitions' lifetimes would move and weaken that resonance, so the values at this wavelength are only rough.", "Sunlight (AM1.5G) offers 22.3 mA/cm² above the band gap of 1.71 eV, of which a film 500 nm thick on a mirror, with no reflection at its front, absorbs 20.4 by direct transitions. With only the radiative loss of a perfect absorber with that gap, a film's efficiency would be 26.4%. That is as uncertain as the absorption near the edge.", "The shift exceeds the gap that it corrects, so the strength of the absorption near the edge is uncertain. Where that absorption is strong, the index is uncertain too, even at long wavelengths. In a magnet one shift for all transitions is crude, and those within an ion's own shell, which colour many such crystals, are missing.", "The remaining notes are on the crystal's structure and ground state.", "The crystal has moments on Cu, which has no U, and in our tests on such compounds the gap in r²SCAN+U was typically a third of HSE06's."]}, "run_times": {"this_property": ["HSE06 single point with band energies (20 atoms, 40 k-points, bands at 10 k-points, spin-polarised): 89 s on 16 vCPUs (AMD EPYC).", "r²SCAN+U single point with independent-particle optics (20 atoms, 192 k-points, 96-point k-mesh for the optics, 175 bands, k·p interpolation between the k-points, spin-polarised): 2.1 min on 16 vCPUs (AMD EPYC).", "r²SCAN+U single point with independent-particle optics (20 atoms, 192 k-points, 1 k-point for the optics, 43 empty bands, spin-polarised): 1.7 min on 16 vCPUs (AMD EPYC).", "Together these used 84 vCPU-minutes."]}}